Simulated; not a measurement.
{"formula": "U2Co3Al", "space_group": "P6_3/mmc", "property": "altermagnetism and spin splitting", "method": {"name": "r²SCAN", "program": "dft", "known_error": "Its classing of a given order agreed with a second analysis for all 137 antiferromagnets in our tests, so it is as sure as the calculated order and structure."}, "notes": ["In the calculated order, spins are parallel out to 2.64 Å, and opposed in 1/3 of the U–U pairs at 3.20 Å. The real crystal's pattern can be another.", "The values leave out spin–orbit coupling.", "The remaining notes are on the crystal's structure and ground state.", "r²SCAN puts the magnetic metals Cr, Fe and Co too low in energy beside many of their compounds, so one that has been made can seem unstable, most of all where that element is among its competing phases.", "A partly filled 5f shell has several states in r²SCAN, and a calculation can end in one that is up to 0.1 eV per atom above the lowest, with another gap and another ranking of the magnetic orders. In our tests, r²SCAN's volumes for metals with moments on uranium ran from 4% too small to 7% too large.", "The moments on uranium are the spins alone, without the orbital moment, which opposes the spin and is usually as large or larger. The real moments on uranium, and their order, may be quite different, and in many such metals they vanish.", "DFT can miss strong correlation in the 5f bands of uranium, so the real states at the Fermi level may be quite different.", "r²SCAN can give a metal moments that are too large, or that the real one lacks, and can choose the wrong order."], "structure": {"cell": {"a": 5.203, "c": 7.462}, "sites": [["U", "4f", "1/3", "2/3", 0.073], ["Co", "6h", 0.828, 0.656, 0.25], ["Al", "2a", 0, 0, 0]], "relaxed_in": "r²SCAN", "starting_structure": "a calculated one from the Materials Project"}, "values": {"is_altermagnet": false, "largest_spin_moment_within_a_sphere_μB": 1.21}, "ground_state": {"method": "r²SCAN", "program": "dft", "energy_above_hull_meV_per_atom": 51, "magnetic_order": "antiferromagnetic"}, "notes_on_the_results": {"notes": ["It isn't an altermagnet, since a translation takes one spin's atoms to the other's, which makes the two spins' bands the same at every k-point. None of the orders that were searched is one."]}}